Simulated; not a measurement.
{"formula": "Li14MgSi4", "space_group": "I-42d", "property": "relaxed structure and formation energy", "method": {"name": "r²SCAN", "program": "dft", "known_error": "On alloys and other crystals with few anions or none in our tests, it missed measured formation enthalpies by 0.05 eV per atom and volumes by 1.5% on average. Its competing phases and elements may have used any of our builds. Put on one zero, their energies agreed within 0.13 meV per atom in nine of ten, but about one magnetic run in fifty ended in another state."}, "notes": ["A learned potential took the relaxation's first steps, and DFT finished it. No distortion of lower symmetry was looked for, except any that an order of spins or orbitals brings, so the crystal may be unstable against one.", "The hull is built from a list of measured and predicted phases of these elements, in the same method. Most of those were relaxed by a learned potential and then loosely by DFT, which in a few left the potential's cell as it was.", "A label such as Li1 counts that element's sites, in the structure's order.", "The formation energy is relative to bcc Li, hcp Mg and diamond Si.", "Our list of phases has no other structure of this formula, so none was compared.", "The relaxed crystal is itself among the listed phases, one from the Materials Project."], "caution": "Some of these results are doubtful; see the notes after them.", "values": {"formation_energy_eV_per_atom": -0.272, "energy_above_hull_meV_per_atom": 0, "cohesive_energy_eV_per_atom": 2.51, "band_gap_eV": 0.25, "gap_is_direct": false, "least_direct_gap_eV": 0.38, "density_g_per_cm3": 1.28, "volume_Å3_per_atom": 15.95, "magnetic_order": "none", "dimensions_of_bonding": 3, "is_polar": false, "nearest_neighbours_Å": {"Li–Si": 2.61, "Li–Li": 2.64, "Li–Mg": 2.84}, "neighbours": {"Li1": "8 Li (4 at 2.73 and 4 at 2.76 Å) and 4 Si (2 at 2.87 and 2 at 2.92 Å)", "Li2": "3 Si (1 at 2.61, 1 at 2.68 and 1 at 2.82 Å), 8 Li at 2.64 to 3.35 Å and 1 Mg at 2.84 Å", "Li3": "3 Si (1 at 2.62, 1 at 2.75 and 1 at 2.83 Å) and 9 Li at 2.64 to 3.25 Å", "Li4": "3 Si (1 at 2.64, 1 at 2.75 and 1 at 2.78 Å), 9 Li at 2.65 to 3.35 Å and 1 Mg at 2.84 Å", "Mg": "8 Li at 2.84 Å and 4 Si at 2.85 Å [distorted cuboctahedron]", "Si": "11 Li at 2.61 to 2.92 Å and 1 Mg at 2.85 Å [distorted anticuboctahedron]"}, "lowest_mixture_of_other_formulas": [{"formula": "Li21Si5", "space_group": "F-43m", "share_of_atoms": 0.648, "formation_energy_eV_per_atom": -0.239, "structure_is_from": "the Materials Project"}, {"formula": "Li2MgSi", "space_group": "P6_3mc", "share_of_atoms": 0.21, "formation_energy_eV_per_atom": -0.28, "structure_is_from": "our own calculations"}, {"formula": "Li13Si4", "space_group": "Pbam", "share_of_atoms": 0.141, "formation_energy_eV_per_atom": -0.268, "structure_is_from": "the Materials Project"}], "energy_above_that_mixture_meV_per_atom": -21}, "structure": {"cell": {"a": 10.663, "c": 10.663}, "sites": [["Li", "8d", 0.3759, 0.25, 0.125], ["Li", "16e", 0.0378, 0.6268, 0.0185], ["Li", "16e", 0.0998, 0.6266, 0.6646], ["Li", "16e", 0.155, 0.2165, 1.0001], ["Mg", "4a", 0, 0, 0], ["Si", "16e", 0.0407, 0.704, 0.4176]], "relaxed_in": "r²SCAN", "before_relaxation": {"source": "a calculated one from the Materials Project", "space_group": "I-42d", "cell": {"a": 10.622, "c": 10.615}, "sites": [["Li", "8d", 0.3743, 0.25, 0.125], ["Li", "16e", 0.0388, 0.6274, 0.0199], ["Li", "16e", 0.099, 0.6253, 0.6635], ["Li", "16e", 0.1543, 0.2168, 0.9999], ["Mg", "4a", 0, 0, 0], ["Si", "16e", 0.0413, 0.7046, 0.4175]]}}, "notes_on_the_results": {"notes": ["With a gap as narrow as this crystal's, r²SCAN can put the wrong valley lowest, as it does in Ge.", "No moments survive from a start with parallel spins.", "The band gap is indirect, from Γ to a point near k = (0, 0, 0.56). The least direct gap lies at a point near k = (0, 0, 0.26). Here k is in the reciprocal axes of the conventional cell.", "In r²SCAN, a gap as narrow as this crystal's is often half the real one, or less."]}, "run_times": {"relaxation_and_ground_state": ["The learned potential PET-MAD, first guess at the structure, which DFT may not use (38 atoms): 10 s on 4 vCPUs (AMD EPYC).", "r²SCAN single point, 3 runs (38 atoms): from 9 s (3×3×3 k-mesh, spin-polarised, light settings) to 11 s (3×3×3 k-mesh, spin-polarised) on 16 vCPUs, summing to 30 s.", "r²SCAN single point (38 atoms, 3×3×3 k-mesh, light settings): 12 s on 4 vCPUs (Intel Xeon).", "r²SCAN relaxation (38 atoms, 32 k-points, 5 steps): 12 s on 16 vCPUs (AMD EPYC).", "r²SCAN single point with band energies, 3 runs (38 atoms, 32 k-points): from 6 s (bands at 6 k-points) to 13 s (bands at 27 k-points) on 16 vCPUs (AMD EPYC), summing to 32 s.", "Together these used 21 vCPU-minutes."]}}